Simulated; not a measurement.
{"formula": "LaMg5Ir2", "space_group": "Immm", "property": "optical response and colour of a metal", "method": {"name": "r²SCAN", "program": "dft", "known_error": "In our tests on 21 metals, its reflectance near 633 nm missed the measured one by 4 percentage points in the median, but by 19 to 28 in copper, TiN and AuAl₂, and in an earlier test by 38 in VN."}, "notes": ["The spectrum is that of independent particles, without local fields or spin–orbit coupling. The free electrons' damping isn't calculated, but taken as 0.1 eV. The transitions between bands are smeared by 0.1 eV, and their lifetimes, which would smooth peaks and dips, are left out.", "A reflectance is a flat surface's at normal incidence, and the colour is that of its mirror reflection in daylight. They and ε are means over polarisations. The film is free-standing and has that mean ε, and the sunlight is AM1.5G. The sphere is far smaller than the wavelength, and a value for a range is a mean over photon energy. The dip is the lowest clear local minimum from 390 to 750 nm, and its place is only rough.", "r²SCAN misplaces the f levels of La, so the transitions from or to them are unreliable.", "The lowest plasmon is taken as the first energy at which ε₁ rises through zero with an ε₂ under 2, or under 5 if that zero is sharp. The strongest peak of energy loss can lie far higher. Over 8 eV ε₁ often grazes zero, so the plasmon can be many eV wide, and another zero could have counted. Its energy hasn't been tested against measurement."], "values": {"unscreened_plasma_energy_of_free_electrons_eV": 4.21, "least_unscreened_plasma_energy_over_polarisations_eV": 4.04, "polarisation_of_plasmon_and_onset": "none, as they are those of the mean ε", "lowest_plasmon_eV": 11.81, "interband_onset_eV": null, "reflectance_percent": {"450 nm": 51, "550 nm": 57, "633 nm": 61, "650 nm": 63}, "permittivity_at_633_nm": {"ε1": -6.6, "ε2": 14}, "dip_in_reflectance": {"wavelength_nm": 440, "reflectance_percent": 50}, "interband_ε2": {"0.5 eV": 80, "0.75 eV": 57, "1 eV": 42, "1.25 eV": 26, "1.5 eV": 22, "2 eV": 14, "3 eV": 11, "5 eV": 4.1}, "plasmonic_quality_−ε1/ε2_at_633_nm": 0.47, "colour_CIELAB": {"L*": 80, "a*": 0, "b*": 6, "C*": 6}, "sunlight_absorbed_by_an_opaque_piece_percent": 35, "daylight_through_a_10_nm_film_percent": 30, "width_of_hyperbolic_range_eV": 0.0, "absorption_of_a_small_sphere_in_water_um2_per_um3": {"400 to 700 nm": 21, "700 to 1350 nm": 4.7}, "mean_interband_ε2_from_800_to_2500_nm": 43}, "structure": {"cell": {"a": 4.213, "b": 8.243, "c": 9.772}, "sites": [["La", "2a", 0, 0, 0], ["Mg", "2d", 0.5, 0, 0.5], ["Mg", "8l", 0, 0.1804, 0.3296], ["Ir", "4j", 0.5, 0, 0.2313]], "relaxed_in": "r²SCAN", "starting_structure": "a calculated one from the Alexandria database"}, "ground_state": {"method": "r²SCAN", "program": "dft", "energy_above_hull_meV_per_atom": 13, "magnetic_order": "none"}, "notes_on_the_results": {"notes": ["The free electrons' plasma energy is 4.21 eV (4.4 along a, 4.0 along b and 4.2 along c). With the transitions between bands, the lowest plasmon lies at 11.81 eV, where the mean ε₁ rises through zero and ε₂, with the free electrons' part, is 1.0.", "The mean ε₂ of the transitions between bands is already over 1 at 0.3 eV, the lowest energy that is looked at, so no onset is given. A clear window, in which it stays under 1 just above the plasmon, is looked for only where the plasmon lies under 5 eV.", "At 633 nm, by axis, ε is −2.4 + 21i along a, −6.6 + 9.2i along b and −11 + 12i along c. Depending on the polarisation, it reflects 57% along a, 60% along b and 68% along c, a contrast of 11 points.", "The absorption of a small sphere of it in water has no strong, clear peak between 0.5 and 5 eV, but rises to 119 μm² per μm³ by 5 eV. The sphere's plasmon needs ε₁ near −3.5 and a small ε₂."]}, "run_times": {"this_property": ["r²SCAN single point with independent-particle optics (8 atoms, 360 k-points, 120 bands, k·p interpolation between the k-points): 1.8 min on 4 vCPUs (AMD EPYC)."]}}